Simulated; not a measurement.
{"formula": "AlTaO4", "space_group": "C2/m", "property": "doping limits", "method": {"name": "r²SCAN supercells of the charged native defects, at one k-point, corrected for their size, and set against HSE06's band edges", "program": "VASP 6.6.1, with our DFT code for the band edges and the permittivity, and pydefect 0.10.1 for the correction", "known_error": "Where two crystals' limits differed by 0.75 eV or more, the one with the lower value had reached the higher measured carrier density in 26 of 26 p-type pairs, mostly against three oxides, and 36 of 47 n-type ones, and in wide gaps the limits can be too hopeful by 0.7 eV or more."}, "notes": ["The limits are from vacancies of Al, Ta and O; interstitial Al, Ta and O; the antisites O on Al, O on Ta, Al on O, Ta on O, Ta on Al and Al on Ta. Of the sites of O, only three were calculated. Net charges are in brackets, with any spin. With its electrons paired, each is taken at its usual charges, or, if it has none, at growing charges of both signs, up to one that is too great for it, and beyond 4 only as far as its ions' full charges lead. Unpaired electrons are tried where one of those states has a level for them. A listed state needn't be the defect's stable one anywhere in the gap, and at a high charge may include carriers that the host traps beside it. The supercell has 96 atoms, and its images lie 9.9 Å apart. There, at one mean-value k-point, away from Γ, VASP relaxed 130 defect structures with PBEsol, and then, with r²SCAN, each defect's best at each charge that it held. A relaxation stops, often at its first step in the second functional, once it is predicted to gain under 4 meV more in the first or 8 meV in the second, and that gain is counted. One that runs out of steps may have up to 50 meV left. The size correction (after Kumagai and Oba) uses a static permittivity of 9.0 to 13.3 by axis.", "A limit is the Fermi level at which the first of these native defects costs nothing, and says nothing of whether a dopant dissolves or is shallow.", "The remaining notes are on the crystal's structure and ground state.", "A real form can lie above another if it is made at high pressure or temperature. DFT can also misrank two forms, as r²SCAN puts rutile above anatase, and hcp Co above bcc.", "In a wide-gap oxide of Ti, V, Nb, Ta, Mo or W, the gap in r²SCAN is typically 0 to 15% below the measured edge of absorption, by our tests."], "caution": "Some of these results are doubtful; see the notes after them.", "values": {"host_band_gap_eV": 5.74, "p_type_limit_above_valence_band_eV": 1.87, "n_type_limit_below_conduction_band_eV": 0.19, "growth_for_these_limits": "the best for each doping", "are_only_lower_bounds": true}, "structure": {"cell": {"a": 12.131, "b": 3.779, "c": 6.457, "beta": 107.69}, "sites": [["Al", "4i", 0.2009, 0, 0.3208], ["Ta", "4i", 0.1057, 0, 0.7334], ["O", "4i", 0.0576, 0, 0.3646], ["O", "4i", 0.1413, 0, 0.026], ["O", "4i", 0.2623, 0, 0.642], ["O", "4i", 0.3585, 0, 0.2974]], "relaxed_in": "r²SCAN", "starting_structure": "a measured one from the Crystallography Open Database"}, "ground_state": {"method": "r²SCAN", "program": "our DFT code", "energy_above_hull_meV_per_atom": 7, "magnetic_order": "none"}, "notes_on_the_results": {"notes": ["Aligned by the mean electrostatic potential, HSE06's valence-band top lies 0.76 eV below r²SCAN's, and its conduction-band bottom 0.33 eV above r²SCAN's, whose gap is 4.65 eV with the supercell's settings. These values leave out spin–orbit coupling, which hardly changes the ground state's gap. HSE06 can make a gap this wide too narrow, and both limits too hopeful. In our tests the limits were up to 0.7 eV too hopeful in main-group oxides and nitrides, and the gaps fell shortest in salts, while those of titanates and a tantalate were about right. The chemical potentials are bounded by the crystal's competing phases, calculated in our DFT code with r²SCAN at 0 K, and by O₂ at 1000 K and 1 bar, with free energies from CODATA and the NIST-JANAF tables. Any lower form of its own formula is ignored.", "p-type limit: 1.87 eV, counted from the valence-band top into the gap. With the Fermi level there, Ta on Al (2+) costs nothing. This is in the growth that favours p-type doping most, with chemical potentials, counted from the elements at 0 K, of −6.62 eV for Al, −8.19 eV for Ta and −1.10 eV for O, in equilibrium with O₂ gas at 1000 K and 1 bar and solid Al₂O₃ from the Materials Project.", "In that growth, with the Fermi level at the valence-band top, the formation energies, in the order in which the donors would pin it, are −3.75 eV for Ta on Al (2+), −2.07 eV for the O vacancy (2+), −4.75 eV for interstitial Ta (5+), −2.64 eV for interstitial Al (3+), −3.53 eV for Al on O (5+), −4.80 eV for Ta on O (7+), −2.46 eV for interstitial Ta (4+, spin 1/2), −2.92 eV for Ta on O (6+, spin 1/2), −0.43 eV for Al on O (4+, spin 1/2), −0.49 eV for Ta on O (5+), 1.28 eV for Al on O (3+), 0.55 eV for Ta on Al (+, spin 1/2), 2.21 eV for Ta on O (4+, spin 1/2), 1.95 eV for interstitial Al (2+, spin 1/2), 5.09 eV for O on Al (3+, spin 1), 1.79 eV for the O vacancy (+, spin 1/2), 5.39 eV for Ta on O (3+), 5.44 eV for O on Al (2+, spin 1/2), 5.62 eV for Al on O (2+, spin 1/2), 7.85 eV for O on Ta (2+, spin 3/2), 9.48 eV for Ta on O (2+, spin 1/2), 6.28 eV for O on Al (+, spin 1), 8.61 eV for O on Ta (+, spin 1), 9.94 eV for Al on O (+, spin 1) and 13.17 eV for Ta on O (+). Ta on Al (2+) has 6 O at 1.85 to 2.11 Å, where Al had 6 O at 1.82 to 1.98 Å.", "n-type limit: 0.19 eV, counted from the conduction-band bottom into the gap. With the Fermi level there, Al on Ta (2−) costs nothing. By HSE06's edges that is too near the edge to tell whether n-type doping is hindered. This is in the growth that favours n-type doping most, with chemical potentials, counted from the elements at 0 K, of −1.99 eV for Al, −0.15 eV for Ta and −4.27 eV for O, in equilibrium with solid Ta₂O₅ (structure by analogy) and solid Al₂Ta₆O₁₁ from our own calculations. The limit depends on how stable solid Ta₂O₅ and solid Al₂Ta₆O₁₁ really are, for which only a predicted structure was used.", "In that growth, with the Fermi level at the conduction-band bottom, the formation energies, in the order in which the acceptors would pin it, are −0.38 eV for Al on Ta (2−), −0.09 eV for the Al vacancy (3−), 0.36 eV for interstitial O (2−), 1.86 eV for the Ta vacancy (5−), 2.37 eV for O on Al (5−), 4.01 eV for O on Al (4−, spin 1/2), 4.66 eV for the Ta vacancy (4−, spin 1/2), 7.50 eV for O on Ta (5−), 3.51 eV for the Al vacancy (2−, spin 1/2), 6.12 eV for O on Al (3−), 6.86 eV for Ta on O (3−), 9.25 eV for O on Ta (4−, spin 1/2), 6.99 eV for Al on O (3−), 2.69 eV for Al on Ta (−, spin 1/2), 6.09 eV for Al on O (2−, spin 1/2), 3.17 eV for interstitial O (−, spin 1/2), 6.95 eV for Ta on O (2−, spin 1/2), 10.45 eV for O on Ta (3−, spin 1), 7.46 eV for O on Al (2−, spin 1/2), 5.42 eV for Ta on O (−), 6.20 eV for Al on O (−), 13.18 eV for O on Ta (2−, spin 1/2), 11.87 eV for O on Al (−) and 16.77 eV for O on Ta (−, spin 1). Where a defect costs more at a greater charge, by these energies it never takes that charge with the Fermi level in the gap. Al on Ta (2−) has 5 O at 1.72 to 2.21 Å, where Ta had 5 O at 1.81 to 2.15 Å.", "O on Ta (3+) is left out, since it doesn't hold that charge here, and takes electrons from the valence band or from distant atoms. O on Ta (7−) and O on Ta (6−) are left out, since each doesn't hold that charge here, and gives electrons to the conduction band or to distant atoms. Whether a defect holds a charge was tested only in PBEsol or r²SCAN, so a state that is left out might be held with the Fermi level between r²SCAN's band edge and HSE06's. The n-type limit lies beyond r²SCAN's own band edge, so such a state could pin the Fermi level sooner. A hole or an electron in a wide orbital that is made of a band's own states is taken to move with that band's edge from r²SCAN to HSE06. The formation energies above include that change, which is 0.33 eV for interstitial Al (2+, spin 1/2) and 0.66 eV for Al on O (3−).", "A self-trapped electron in the perfect crystal, which isn't counted here, costs nothing with the Fermi level 0.38 eV below the conduction-band bottom, so by this method it pins the Fermi level there first.", "The remaining notes are on the crystal's structure and ground state.", "The crystal lies 7 meV per atom above another structure of this formula, a measured one (COD 9004254) in space group Pbcn."]}, "run_times": {"this_property": ["Our DFT code, r²SCAN single point (12 atoms, 72 k-points): 5 s on 4 vCPUs (Intel Xeon Platinum 8375C).", "Our DFT code, HSE06 single point with band energies (12 atoms, 36 k-points, bands at 7 k-points): 35 s on 16 vCPUs (AMD EPYC).", "Our DFT code, r²SCAN single point with band energies (12 atoms, 128 k-points, bands at 4 k-points): 8 s on 4 vCPUs (AMD EPYC).", "Our DFT code, r²SCAN DFPT Γ-point phonons, permittivity and Born charges with their ground state (12 atoms, 72 k-points, further k-points of its own for the field's response): 15 s on 16 vCPUs (AMD EPYC).", "pydefect, finite-size charge corrections, 188 runs: 2 to 4 s each on 4 vCPUs, summing to 8.3 min.", "Its runs, timed or not, include those on the perfect crystal, and any on an element, but not those behind its hull of competing phases."]}}